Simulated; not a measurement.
{"formula": "VNi6Ir2", "space_group": "C2/m", "property": "electric field gradients and quadrupole couplings", "method": {"name": "r²SCAN", "program": "our DFT code", "known_error": "These runs use our DFT code's usual PAW data, as the ground state did."}, "notes": ["The gradients are for atoms at rest. Vzz is the tensor's principal value of largest size. A coupling is the size of eQVzz/h, for the isotope's tabulated quadrupole moment Q (Stone, IAEA, INDC(NDS)-0833, 2021). A site's number counts its element's sites in the structure's order.", "Spin–orbit coupling is left out, which can move the gradients at and beside Ir. In our tests it moved some heavy elements' by next to nothing, and Bi's in Bi₂Se₃ by over half.", "The gradients are those of the magnetic state, whose order, uneven filling of the orbitals or slight distortion can give a site a gradient or an asymmetry that the structure's symmetry forbids. Where it makes a site's atoms differ, the largest is given. An NQR line leaves out the hyperfine field of that order, which would split it.", "The remaining notes are on the crystal's structure and ground state.", "r²SCAN can give a metal moments that are too large, or that the real one lacks, and can choose the wrong order."], "caution": "Some of these results are doubtful; see the notes after them.", "structure": {"cell": {"a": 10.9, "b": 3.55, "c": 5.73, "beta": 108.8}, "sites": [["V", "2a", 0, 0, 0], ["Ni", "4i", 0.116, 0, 0.6771], ["Ni", "4i", 0.2246, 0, 0.3335], ["Ni", "4i", 0.3296, 0, 0.9984], ["Ir", "4i", 0.4444, 0, 0.6726]], "relaxed_in": "r²SCAN", "starting_structure": "a calculated one from the Alexandria database"}, "values": {"sites": {"V": {"Vzz_1e21_V_per_m2": 3.37, "asymmetry": 0.04, "isotope": "51V", "quadrupole_coupling_size_MHz": 4.23, "highest_NQR_line_MHz": 0.907}, "Ni1": {"Vzz_1e21_V_per_m2": -0.85, "asymmetry": 0.29, "isotope": "61Ni", "quadrupole_coupling_size_MHz": 3.33, "highest_NQR_line_MHz": 1.69}, "Ni2": {"Vzz_1e21_V_per_m2": -1.66, "asymmetry": 0.38, "isotope": "61Ni", "quadrupole_coupling_size_MHz": 6.5, "highest_NQR_line_MHz": 3.33}, "Ni3": {"Vzz_1e21_V_per_m2": -1.89, "asymmetry": 0.22, "isotope": "61Ni", "quadrupole_coupling_size_MHz": 7.41, "highest_NQR_line_MHz": 3.73}, "Ir": {"Vzz_1e21_V_per_m2": -9.4, "asymmetry": 0.33, "Vzz_axis": "at 79° to its shortest bond (to V)", "isotope": "191Ir", "quadrupole_coupling_size_MHz": 186, "highest_NQR_line_MHz": 94.5}}}, "ground_state": {"method": "r²SCAN", "program": "our DFT code", "energy_above_hull_meV_per_atom": 59, "magnetic_order": "ferrimagnetic"}, "notes_on_the_results": {"notes": ["By Löwdin's projections in our DFT code, Ir's d orbitals hold 8.04 electrons, and dxy + dx²−y² − (dxz + dyz)/2 − dz² is +0.02, with z along the axis of Vzz. These counts move charge from anions to cations, so they compare only between sites with like neighbours, and to about 0.03 electron. A positive imbalance makes Vzz more positive, but uneven p orbitals, which aren't counted, often outweigh it.", "The gradient at Ir is less sure than the known error says.", "The gradient at Ni1, Ni2 and Ni3 is less sure than the known error says. In our repeats of gradients over 0.3 × 10²¹ V/m² that passed our other checks, our DFT code's and VASP's sizes differed by over a quarter at 17 of 48 sites of Ni, against 4% of the sites of most other elements.", "At V, Ni1, Ni2 and Ni3, a coarser mesh of k-points may change the gradient by up to a quarter, or by 0.04 × 10²¹ V/m² where it is small."]}, "run_times": {"this_property": ["Our DFT code, r²SCAN single point with electric field gradients (9 atoms, 4,200 k-points, spin-polarised): 6.6 min on 16 vCPUs (Intel Xeon).", "Our DFT code, r²SCAN single point with electric field gradients on a coarser k-mesh as a check (9 atoms, 1,760 k-points, spin-polarised): 2.8 min on 16 vCPUs (Intel Xeon).", "Our DFT code, r²SCAN single point (9 atoms, 972 k-points, spin-polarised): 62 s on 16 vCPUs (AMD EPYC).", "Together these used 2.8 vCPU-hours."]}}